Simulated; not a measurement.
{"formula": "CsF", "space_group": "Fm-3m", "property": "the gap and the moments in a hybrid functional", "method": {"name": "a hybrid functional, starting from the crystal as relaxed in r²SCAN", "program": "dft", "settings": {"hybrid": "B3LYP"}, "run_in": "B3LYP", "as_run": ["The DFT code calculated the crystal as relaxed in r²SCAN, with no atom moved, in B3LYP, which has 20% exact exchange at every range, with parameters fitted to molecules."], "in_general": "Bands and any moments are made self-consistent in the hybrid from the ground state's magnetic order, with atoms held and without spin–orbit coupling. The less a crystal screens, the more exact exchange it needs. In our tests against 125 nonmagnetic solids' measured gaps, HSE06 was mostly nearer where PBE0 gave under 5 eV, which averaged 0.5 too wide. PBE0 was nearer above. Beyond 6.5 eV both fell short. The DFT code gives the levels and the moments, and our own scripts find the band edges among them."}, "notes": ["The DFT code calculated the crystal as relaxed in r²SCAN, with no atom moved, in B3LYP, which has 20% exact exchange at every range, with parameters fitted to molecules."], "structure": {"cell": {"a": 6.012}, "sites": [["Cs", "4a", 0, 0, 0], ["F", "4b", 0.5, 0.5, 0.5]], "relaxed_in": "r²SCAN", "starting_structure": "a measured one from the Crystallography Open Database"}, "values": {"band_gap_by_B3LYP_in_eV": 7.56}, "notes_on_the_results": {"notes": ["Band gap (B3LYP): 7.56 eV, indirect, from X to Γ. The least direct gap is 7.89 eV, at X. r²SCAN's own gap is 6.14 eV, and its least direct gap is 6.23 eV."]}, "run_times": {"this_calculation": ["B3LYP single point with band energies (2 atoms, 5×5×5 k-mesh, bands at 2 k-points): 3 s on 16 vCPUs (AMD EPYC)."]}}